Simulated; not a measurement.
{"formula": "YSnF7", "space_group": "P2_1", "property": "spontaneous polarisation and its reversal", "method": {"name": "r²SCAN, by the Berry phase along a path from a relaxed non-polar structure, at 0 K", "program": "The DFT code, with our own scripts for that structure, the path, the branch and the barrier", "known_error": "In our tests on 22 ferroelectric phases, the polarisation at 0 K was typically 28% from the one measured at finite temperature and usually too high, by half or more in all five with barriers under 5 meV per atom. At worst it was 6.6 times the measured one in SrBi₂Ta₂O₉ and 3.5 times in Sn₂P₂S₆, or 1.9 and 2.3 times other published values, which we took up only after seeing those misses. No measurement tests the barrier or the field."}, "notes": ["The polarisation is the change from the reference, a non-polar structure halfway to the reversed crystal, on the one branch that the Berry phase follows over 6 points of a path from there to the crystal, which are interpolated and not relaxed. It is the charge that this route carries, and one that moves other atoms, or turns whole molecules, can give another size or the opposite sign.", "The reference was relaxed with its symmetry held, and is given with its own axes, origin and order of sites.", "The reference is the top of the path. Another route could be easier.", "Of five far references that were found, DFT was given only the one that a learned potential, PET-OMat, chose after relaxing each itself. No value here is the potential's.", "Where a cation has a lone pair, as Pb, Bi and Sn can, r²SCAN can greatly overstate the polar distortion, as it did in PbTiO₃ and Sn₂P₂S₆.", "The values leave out spin–orbit coupling.", "The remaining notes are on the crystal's structure and ground state.", "A real form can lie above another if it is made at high pressure or temperature. DFT can also misrank two forms, as r²SCAN puts rutile above anatase, and hcp Co above bcc.", "The gap of a halide in r²SCAN is typically 25 to 35% too narrow, by our tests."], "caution": "Some of these results are doubtful; see the notes after them.", "values": {"spontaneous_polarisation_μC_per_cm2": 0.4, "switching_barrier_upper_bound_meV_per_atom": 0.4, "polar_well_depth_upper_bound_meV_per_atom": 0.4, "ideal_switching_field_upper_bound_MV_per_cm": null, "its_components_along_the_axes_μC_per_cm2": {"b": -0.4}, "quanta_between_branches_μC_per_cm2": {"b": 33.9}, "shifts_along_the_polarisation_Å": {"Y": -0.02, "Sn": 0.03, "F1": 0.18, "F2": -0.29, "F3": 0.18, "F4": -0.01, "F5": 0.03, "F6": -0.06, "F7": -0.04}, "reference_band_gap_eV": 6.0, "reference_energy_above_the_crystal_meV_per_atom": 0.4, "reference_structure": {"space_group": "P2_1/m", "cell": {"a": 5.939, "b": 5.754, "c": 8.153, "beta": 103.28}, "sites": [["Y", "2e", 0.1544, 0.25, 0.1911], ["Sn", "2e", 0.3153, 0.25, 0.7265], ["F", "2a", 0, 0, 0], ["F", "2e", 0.2775, 0.25, 0.4809], ["F", "2e", 0.3699, 0.25, 0.9729], ["F", "4f", 0.0825, 0.5003, 0.7011], ["F", "4f", 0.4385, 0.5141, 0.2587]]}}, "structure": {"cell": {"a": 5.962, "b": 5.681, "c": 8.134, "beta": 102.74}, "sites": [["Y", "2a", 0.1563, 0, 0.1884], ["Sn", "2a", 0.3123, -0.0084, 0.7258], ["F", "2a", 0.0553, 0.2149, 0.706], ["F", "2a", 0.0384, 0.2972, 0.0192], ["F", "2a", 0.1074, 0.7143, 0.708], ["F", "2a", 0.2666, 0.9982, 0.4797], ["F", "2a", 0.3691, 0.991, 0.973], ["F", "2a", 0.4546, 0.7439, 0.2591], ["F", "2a", 0.4339, 0.2673, 0.2674]], "relaxed_in": "r²SCAN", "starting_structure": "a measured one from the Crystallography Open Database"}, "ground_state": {"method": "r²SCAN", "program": "dft", "energy_above_hull_meV_per_atom": 8, "magnetic_order": "none"}, "notes_on_the_results": {"notes": ["So low a barrier is near the least that the calculation resolves, and heat or zero-point motion may leave the real crystal non-polar.", "The shifts of the crystal's sites run from the reference to the crystal, and are measured from the mean of the F atoms. The largest shift in any direction is 0.38 Å, of F.", "No switching field is given, since that needs a clear barrier, and a polarisation that is sizeable and grows steadily all along the path.", "The path has a gap at every point that was calculated.", "The search went on to far references, which take a large shear, or a shift of over 1.2 Å for some atom or 0.56 Å as a root mean square. Their paths' values are printed only for comparison, since a real crystal may well not switch by so long a route.", "A far one, in space group Cmcm, lies 17.5 meV per atom above the crystal. Its unrelaxed path's barrier is 17.5 meV per atom, and it carries 0.4 μC/cm².", "The remaining notes are on the crystal's structure and ground state.", "The crystal lies 8 meV per atom above another structure of this formula, one from the Materials Project in space group P2_1/c."]}, "run_times": {"this_property": ["r²SCAN relaxation, 2 runs (18 atoms): 11 s (144 k-points, 2 steps) and 13 s (36 k-points, 7 steps) on 16 vCPUs (AMD EPYC).", "r²SCAN relaxation, 2 runs (18 atoms, 36 k-points): 25 s (7 steps) and 25 s (5 steps) on 4 vCPUs (AMD EPYC).", "r²SCAN single point (18 atoms, 160 k-points): 11 s on 16 vCPUs (AMD EPYC).", "r²SCAN single point with band energies, 2 runs (18 atoms, 36 k-points): 13 s (bands at 99 k-points) and 13 s (bands at 63 k-points) on 16 vCPUs (AMD EPYC).", "r²SCAN single point with band energies, 2 runs (18 atoms, 36 k-points): 9 s (bands at 5 k-points) and 14 s (bands at 8 k-points) on 4 vCPUs (AMD EPYC).", "r²SCAN single point with Berry-phase polarisation, 7 runs (18 atoms): from 43 s to 62 s (both of those: 75 k-points) on 4 vCPUs (AMD EPYC), summing to 6.7 min.", "r²SCAN single point with Berry-phase polarisation, 9 runs (18 atoms, 5×5×5 k-mesh): 28 to 35 s each on 16 vCPUs (AMD EPYC), summing to 4.7 min.", "The learned potential PET-OMat, screening of polarisation-switching paths (18 atoms, 5 paths): 31 s on 4 vCPUs (AMD EPYC).", "Together these used 2.1 vCPU-hours."]}}